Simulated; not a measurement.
{"formula": "K2SiN2", "space_group": "Ibam", "property": "Bader charges", "method": {"name": "r²SCAN, with Bader's analysis of the density", "program": "our DFT code", "known_error": "In our tests on over 100 crystals, our DFT code's and VASP's mean charges of an element differed by 0.01 e in the median, and by about 0.3 e at most, in perchlorates, where our DFT code's match a calculation with all the electrons."}, "notes": ["A Bader charge is not an oxidation state: in a salt it's usually smaller, and in an alloy it also counts how the atoms share the space.", "Our own script averages the atoms' charges, and gives any maximum of the density on a bond between two like atoms of a non-metal or metalloid to those atoms.", "The remaining notes are on the crystal's structure and ground state.", "The gap in r²SCAN is typically 20 to 30% too narrow, by our tests."], "values": {"mean_charges_e": {"K": 0.79, "Si": 3.08, "N": -2.33}, "mean_basin_volumes_Å3": {"K": 19.1, "Si": 3.5, "N": 20.3}}, "structure": {"cell": {"a": 6.285, "b": 10.744, "c": 4.877}, "sites": [["K", "8j", 0.1441, 0.3441, 0], ["Si", "4a", 0, 0, 0.25], ["N", "8j", 0.1483, 0.0834, 0]], "relaxed_in": "r²SCAN", "starting_structure": "a calculated one, made by putting other elements into a structure from the Materials Project or the Crystallography Open Database and relaxing it with the learned potential PET-OMat"}, "ground_state": {"method": "r²SCAN", "program": "our DFT code", "energy_above_hull_meV_per_atom": 6, "magnetic_order": "none"}, "run_times": {"this_property": ["Our DFT code, r²SCAN single point with Bader charges (10 atoms, 240 k-points): 20 s on 4 vCPUs (Intel Xeon)."]}}